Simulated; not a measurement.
{"formula": "Pt3GaSi2", "space_group": "P2_1/m", "property": "optical response and colour of a metal", "method": {"name": "r²SCAN", "program": "dft", "known_error": "In our tests on 21 metals, its reflectance near 633 nm missed the measured one by 4 percentage points in the median, but by 19 to 28 in copper, TiN and AuAl₂, and in an earlier test by 38 in VN."}, "notes": ["The spectrum is that of independent particles, without local fields or spin–orbit coupling. The free electrons' damping isn't calculated, but taken as 0.1 eV. The transitions between bands are smeared by 0.1 eV, and their lifetimes, which would smooth peaks and dips, are left out.", "A reflectance is a flat surface's at normal incidence, and the colour is that of its mirror reflection in daylight. They and ε are means over polarisations. The film is free-standing and has that mean ε, and the sunlight is AM1.5G. The sphere is far smaller than the wavelength, and a value for a range is a mean over photon energy.", "The lowest plasmon is taken as the first energy at which ε₁ rises through zero with an ε₂ under 2, or under 5 if that zero is sharp. The strongest peak of energy loss can lie far higher. Over 8 eV ε₁ often grazes zero, so the plasmon can be many eV wide, and another zero could have counted. Its energy hasn't been tested against measurement."], "structure": {"cell": {"a": 6.063, "b": 3.527, "c": 8.804, "beta": 102.37}, "sites": [["Pt", "2e", 0.0867, 0.25, 0.154], ["Pt", "2e", 0.3129, 0.25, 0.8277], ["Pt", "2e", 0.3188, 0.25, 0.5029], ["Ga", "2e", 0.9554, 0.25, 0.6204], ["Si", "2e", 0.502, 0.25, 0.2886], ["Si", "2e", 0.7086, 0.25, 0.9633]], "relaxed_in": "r²SCAN", "starting_structure": "a calculated one from the Alexandria database"}, "values": {"unscreened_plasma_energy_of_free_electrons_eV": 4.05, "least_unscreened_plasma_energy_over_polarisations_eV": 3.4, "polarisation_of_plasmon_and_onset": "in the direction in which the crystal conducts best", "lowest_plasmon_eV": 19.36, "interband_onset_eV": null, "reflectance_percent": {"450 nm": 48, "550 nm": 50, "633 nm": 52, "650 nm": 53}, "permittivity_at_633_nm": {"ε1": 0.83, "ε2": 19}, "interband_ε2": {"0.5 eV": 53, "0.75 eV": 49, "1 eV": 40, "1.25 eV": 27, "1.5 eV": 21, "2 eV": 19, "3 eV": 16, "5 eV": 9.0}, "colour_CIELAB": {"L*": 76, "a*": 1, "b*": 2, "C*": 2}, "sunlight_absorbed_by_an_opaque_piece_percent": 43, "daylight_through_a_10_nm_film_percent": 26, "width_of_hyperbolic_range_eV": 0.0, "absorption_of_a_small_sphere_in_water_um2_per_um3": {"400 to 700 nm": 14, "700 to 1350 nm": 5.5}, "mean_interband_ε2_from_800_to_2500_nm": 37}, "ground_state": {"method": "r²SCAN", "program": "dft", "energy_above_hull_meV_per_atom": 106, "magnetic_order": "none"}, "notes_on_the_results": {"notes": ["The free electrons' plasma energy is 4.05 eV (4.8 along b, 3.8 at 35° from a and 3.4 at 48° from c). The plasmon is given for light polarised in the direction in which the crystal conducts best. That polarisation's ε₁ first rises through zero at 1.60 eV, but with an ε₂ of 17 that is too damped to count as a plasmon. The lowest zero that is sharp, or has little loss, is the plasmon at 19.36 eV.", "For light polarised in the direction in which the crystal conducts best, the ε₂ of the transitions between bands is already over 1 at 0.3 eV, the lowest energy that is looked at, so no onset is given. A clear window, in which it stays under 1 just above the plasmon, is looked for only where the plasmon lies under 5 eV.", "At 633 nm, by axis, ε is −6.7 + 23i perpendicular to the ab plane, 2.6 + 19i along b and 6.6 + 15i along a. Depending on the polarisation, the reflectance runs from 44 to 62%, a contrast of 18 points.", "The absorption of a small sphere of it in water has no strong, clear peak between 0.5 and 5 eV, but rises to 52 μm² per μm³ by 5 eV. The sphere's plasmon needs ε₁ near −3.5 and a small ε₂.", "From 3.93 eV to 6.32 eV, ε₁ is negative for one polarisation and positive for another, and that is the widest of several such stretches. But to count as hyperbolic it has to be larger in size than ε₂ in both, and no such range is 0.05 eV wide. Within that stretch it comes nearest at 4.36 eV, where ε is −1.2 + 11i nearly perpendicular to the bc plane and 0.90 + 9.5i at 4° from c."]}, "run_times": {"this_property": ["r²SCAN single point with independent-particle optics (12 atoms, 336 k-points, 168-point k-mesh for the optics, 162 bands, k·p interpolation between the k-points): 35 s on 16 vCPUs (AMD EPYC)."]}}